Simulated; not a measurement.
{"formula": "Na3Bi2ScTe6", "space_group": "C2/m", "property": "relaxed structure and formation energy", "method": {"name": "r²SCAN+rVV10", "program": "dft"}, "notes": ["A learned potential took the relaxation's first steps, and DFT finished it. No distortion of lower symmetry was looked for, except any that an order of spins or orbitals brings, so the crystal may be unstable against one.", "The values with spin–orbit coupling rest on a further run, with no atom moved. All the others leave it out. In our tests on four compounds of Pb, formation energies lay 0.12 eV per atom below measured enthalpies on average without the coupling, and 0.03 below with it.", "The hull is built from a list of measured and predicted phases of these elements, in the same method. Most of those were relaxed by a learned potential and then loosely by DFT, which in a few left the potential's cell as it was.", "In our tests the cohesive energies of 22 transition metals missed by 0.4 eV per atom on average, and a compound carries its elements' errors in proportion.", "Without spin–orbit coupling, which lowers free atoms of Tl, Pb, Bi and Po, the cohesive energy is too high.", "A label such as Na1 counts that element's sites, in the structure's order.", "The formation energy is relative to bcc Na, rhombohedral Bi, hcp Sc (ferromagnetic in r²SCAN+rVV10, unlike the real metal; the moments lower that metal by about 40 meV per Sc atom) and trigonal Te.", "Our list of phases has no other structure of this formula, so none was compared.", "Without spin–orbit coupling, the gap in r²SCAN+rVV10 of a compound of Pb, Bi or Po can be far wider than the real one, as it is in PbTe and Bi₂Te₃.", "With spin–orbit coupling a gap in r²SCAN+rVV10 is usually too narrow, so it needn't be nearer the real one than the gap without."], "values": {"formation_energy_eV_per_atom": -0.893, "energy_above_hull_meV_per_atom": 6, "cohesive_energy_eV_per_atom": 3.2, "band_gap_eV": 1.73, "gap_is_direct": false, "least_direct_gap_eV": 1.84, "density_g_per_cm3": 5.78, "volume_Å3_per_atom": 31.06, "magnetic_order": "none", "formation_energy_with_spin_orbit_eV_per_atom": -0.846, "band_gap_with_spin_orbit_eV": 1.08, "least_direct_gap_with_spin_orbit_eV": 1.3, "dimensions_of_bonding": 3, "is_polar": false, "nearest_neighbours_Å": {"Sc–Te": 2.96, "Bi–Te": 3.12, "Na–Te": 3.18}, "neighbours": {"Na1": "6 Te (4 at 3.18 and 2 at 3.31 Å) [NaTe₆ octahedron, angles 82 to 98°]", "Na2": "6 Te (2 at 3.18, 2 at 3.23 and 2 at 3.26 Å) [NaTe₆ octahedron, angles 81 to 97°]", "Bi": "6 Te (4 at 3.12 and 2 at 3.14 Å) [BiTe₆ octahedron, angles 84 to 93°]", "Sc": "6 Te (4 at 2.96 and 2 at 2.98 Å) [ScTe₆ octahedron]", "Te1": "1 Sc at 2.98 Å, 2 Bi at 3.12 Å and 3 Na (2 at 3.26 and 1 at 3.31 Å)", "Te2": "1 Sc at 2.96 Å, 2 Bi at 3.12 and 3.14 Å and 3 Na (2 at 3.18 and 1 at 3.23 Å)"}, "lowest_mixture_of_other_formulas": [{"formula": "NaBiTe2", "space_group": "R-3m", "share_of_atoms": 0.667, "formation_energy_eV_per_atom": -0.643, "structure_is_from": "the Materials Project"}, {"formula": "NaScTe2", "space_group": "R-3m", "share_of_atoms": 0.333, "formation_energy_eV_per_atom": -1.409, "structure_is_by_analogy": true}], "energy_above_that_mixture_meV_per_atom": 6}, "structure": {"cell": {"a": 7.608, "b": 13.184, "c": 7.854, "beta": 108.87}, "sites": [["Na", "2a", 0, 0, 0], ["Na", "4g", 0, 0.3228, 0], ["Bi", "4h", 0, 0.1649, 0.5], ["Sc", "2d", 0, 0.5, 0.5], ["Te", "4i", 0.2619, 0, 0.7353], ["Te", "8j", 0.2355, 0.3414, 0.732]], "relaxed_in": "r²SCAN+rVV10", "before_relaxation": {"source": "a calculated one from the Alexandria database", "space_group": "C2/m", "cell": {"a": 7.681, "b": 13.323, "c": 7.99, "beta": 108.8}, "sites": [["Na", "2a", 0, 0, 0], ["Na", "4g", 0, 0.3222, 0], ["Bi", "4h", 0, 0.1648, 0.5], ["Sc", "2d", 0, 0.5, 0.5], ["Te", "4i", 0.2619, 0, 0.7315], ["Te", "8j", 0.2339, 0.3419, 0.7284]]}}, "notes_on_the_results": {"notes": ["Through its 6 Te, each Na shares edges with 6 Na, 4 Bi and 2 Sc, and corners with 4 Bi and 2 Sc. Through its 6 Te, Bi shares edges with 6 Na, 3 Bi and 3 Sc, and corners with 6 Na. Through its 6 Te, Sc shares edges with 6 Na and 6 Bi, and corners with 6 Na.", "No moments survive from a start with parallel spins.", "The band gap is indirect, from the zone-boundary point k = (0, 1, 0) to a point near k = (0.16, 0.51, −0.16). At their nearest, the two edges' k-points lie 0.28 Å⁻¹ apart. The least direct gap lies at the zone-boundary point k = (0, 1, 0). Here k is in the reciprocal axes of the conventional cell."], "on_the_method": {"known_error": "On compounds with a large volume per atom in our tests, it missed measured formation enthalpies by 0.06 eV per atom and volumes by 1.7% on average. Its competing phases and elements may have used any of our builds. Put on one zero, their energies agreed within 0.13 meV per atom in nine of ten, but about one magnetic run in fifty ended in another state."}}, "run_times": {"relaxation_and_ground_state": ["The learned potential PET-MAD, first guess at the structure, which DFT may not use (12 atoms): 10 s on 4 vCPUs (Intel Xeon).", "r²SCAN+rVV10 single point, 2 runs (12 atoms, 3×3×3 k-mesh): 14 s and 32 s (spin-polarised) on 4 vCPUs (Intel Xeon).", "r²SCAN+rVV10 single point (12 atoms, 108 k-points): 8 s on 16 vCPUs (AMD EPYC).", "r²SCAN+rVV10 relaxation (12 atoms, 3×3×3 k-mesh, 5 steps): 6 s on 16 vCPUs (AMD EPYC).", "r²SCAN+rVV10 single point with band energies, 3 runs (12 atoms, 3×3×3 k-mesh): from 14 s (bands at 52 k-points) to 23 s (bands at 70 k-points) on 16 vCPUs (Intel Xeon), summing to 52 s.", "r²SCAN+rVV10 single point with band energies (12 atoms, 3×3×3 k-mesh, bands at 15 k-points): 24 s on 4 vCPUs (Intel Xeon).", "r²SCAN+rVV10+SOC single point with band energies, 2 runs (12 atoms, 3×3×3 k-mesh): 24 s (with a search for the band edges over many further k-points) and 25 s (bands at 10 k-points) on 16 vCPUs (Intel Xeon).", "Together these used 36 vCPU-minutes."]}}